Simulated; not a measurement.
{"formula": "CaIn2O4", "space_group": "Fd-3m", "property": "point defect", "of": {"defect": "O vacancy"}, "method": {"name": "HSE06 supercell at one k-point, with the atoms held where r²SCAN left them after a search in PBEsol, and corrected for its size", "program": "VASP 6.6.1, with our DFT code for the band gap and the permittivities, and pydefect 0.10.1 for the correction", "known_error": "Seven anion vacancies' levels were 0.5 eV from measured ones on average."}, "notes": ["Charges from +2 to 0 were calculated, in a supercell of 84 atoms whose images lie 11.4 Å apart. There, at one mean-value k-point, away from Γ, VASP relaxed six defect structures with PBEsol, and then, with r²SCAN, the best at each charge that the defect held. A relaxation stops, often at its first step in the second functional, once it is predicted to gain under 4 meV more in the first or 8 meV in the second, and that gain is counted. One that runs out of steps may have up to 50 meV left. The size correction (after Kumagai and Oba) uses a static permittivity of 9.3.", "The remaining notes are on the crystal's structure and ground state.", "The gap in r²SCAN is typically 20 to 30% too narrow, by our tests."], "caution": "Some of these results are doubtful; see the notes after them.", "structure": {"origin_choice": 2, "cell": {"a": 9.28}, "sites": [["Ca", "8a", 0.125, 0.125, 0.125], ["In", "16d", 0.5, 0.5, 0.5], ["O", "32e", 0.264, 0.264, 0.264]], "relaxed_in": "r²SCAN", "starting_structure": "a calculated one from the Materials Project"}, "values": {"host_band_gap_eV": 3.56, "stable_charges": [2, 1, 0], "further_charges_may_be_stable": true, "transition_levels": [{"charges": "+2/+1", "above_valence_band_eV": 2.21, "below_conduction_band_eV": 1.35}, {"charges": "+1/0", "above_valence_band_eV": 2.7, "below_conduction_band_eV": 0.86}]}, "ground_state": {"method": "r²SCAN", "program": "our DFT code", "energy_above_hull_meV_per_atom": 16, "magnetic_order": "none"}, "notes_on_the_results": {"notes": ["VASP then ran HSE06 on three of the defect's structures and on the perfect cell, with the atoms held. Those are the states that were stable in r²SCAN or might become so, and the hybrid hasn't tested any other charge. The valence-band top is the perfect cell's highest level, moved by r²SCAN's step from its k-point to the true top, and the gap of 3.6 eV is HSE06's by our DFT code.", "As the Fermi level rises through the gap, the defect's charge goes from +2 to +1, then 0. (+2/+1) lies 2.21 eV above the valence-band top and 1.35 eV below the conduction-band bottom. (+1/0) lies 2.70 eV above the valence-band top and 0.86 eV below the conduction-band bottom. No negative state was found to be stable in the gap.", "Counting from the valence-band top, the study from r²SCAN's energies, in the same gap, has (+2/+1) at 2.10 eV; (+1/0) at 2.65 eV.", "At a charge of +2, its 3 nearest In (at first 2.20 Å away) move about 0.2 Å outwards, and its nearest Ca (at first 2.23 Å away) moves about 0.15 Å outwards. At a charge of +1, with one unpaired electron and 63% of the atoms' spin on three O, three In and one Ca, its 3 nearest In (at first 2.20 Å away) move about 0.1 Å outwards, and its nearest Ca (at first 2.23 Å away) moves by under 0.05 Å on average. At a charge of 0, its 3 nearest In (at first 2.20 Å away) move about 0.05 Å inwards, and its nearest Ca (at first 2.23 Å away) moves about 0.05 Å inwards.", "No run was made at a negative charge, since the search stops where PBEsol shows no level of the defect's own for more electrons, so such a state isn't ruled out.", "HSE06 often makes so wide a gap too narrow, by a few tenths of an eV or, in the widest, by over 2 eV, so levels may lie further from one edge or both than is given, and one just inside the true gap may be missed.", "The remaining notes are on the crystal's structure and ground state.", "The crystal lies 16 meV per atom above another structure of this formula, one built by analogy with a form of SrIn₂O₄, in space group Pnma."]}, "run_times": {"this_property": ["Our DFT code, r²SCAN single point (14 atoms, 4×4×4 k-mesh): 6 s on 4 vCPUs (Intel Xeon).", "Our DFT code, HSE06 single point with band energies (14 atoms, 4×4×4 k-mesh, bands at 1 k-point): 21 s on 16 vCPUs (Intel Xeon).", "Our DFT code, r²SCAN single point with band energies (14 atoms, 5×5×5 k-mesh, bands at 4 k-points): 4 s on 4 vCPUs (Intel Xeon 6975P-C).", "Our DFT code, r²SCAN DFPT Γ-point phonons, permittivity and Born charges with their ground state (14 atoms, 4×4×4 k-mesh, further k-points of its own for the field's response): 55 s on 4 vCPUs (Intel Xeon 6975P-C).", "pydefect, finite-size charge corrections, 8 runs: 2 to 3 s each on 4 vCPUs (AMD EPYC), summing to 22 s.", "Its runs, timed or not, include those on the perfect crystal, and the semilocal search for the defect's structures."]}}